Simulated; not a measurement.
{"formula": "TiSnS4", "space_group": "P2/m", "property": "band gap", "method": {"name": "HSE06, without phonons or spin–orbit coupling, but for the values that name the coupling", "program": "dft", "known_error": "In our tests on 27 semiconductors to which it gave under 1 eV, HSE06 missed the measured gap by 0.2 eV on average."}, "notes": ["The change that spin–orbit coupling makes to the gap is from HSE06 made self-consistent with it.", "Coordinates of k are in the reciprocal axes of the conventional cell."], "caution": "The crystal's structure or ground state is in some doubt; see the notes after the results.", "values": {"band_gap_eV": 0.44, "gap_type": "indirect", "valence_top_at": "Γ", "conduction_bottom_at": "zone-boundary point k = (0.5, 0.5, 0)", "least_direct_gap_eV": 1.27, "least_direct_gap_at": "Γ", "band_gap_with_spin_orbit_eV": 0.43, "least_direct_gap_with_spin_orbit_eV": 1.26}, "structure": {"cell": {"a": 6.24, "b": 3.535, "c": 5.831, "beta": 91.04}, "sites": [["Ti", "1a", 0, 0, 0], ["Sn", "1e", 0.5, 0.5, 0], ["S", "2m", 0.3207, 0, 0.7532], ["S", "2n", 0.1543, 0.5, 0.2406]], "relaxed_in": "r²SCAN+rVV10", "starting_structure": "a calculated one from the Alexandria database"}, "ground_state": {"method": "r²SCAN+rVV10", "program": "dft", "energy_above_hull_meV_per_atom": 73, "band_gap_eV": 0.0, "band_gap_with_spin_orbit_eV": 0.0, "magnetic_order": "none"}, "notes_on_the_results": {"notes": ["The remaining notes are on the crystal's structure and ground state.", "The ground state's bands, in r²SCAN+rVV10, touch or overlap only slightly, and that functional can close a real gap."]}, "run_times": {"this_property": ["HSE06 single point, 3 runs (6 atoms): from 10 s (128 k-points) to 11 s (108 k-points) on 16 vCPUs (AMD EPYC), summing to 31 s.", "HSE06 single point with band energies (6 atoms, 108 k-points, bands at 5 k-points): 13 s on 16 vCPUs (AMD EPYC).", "HSE06+SOC single point with band energies (6 atoms, 108 k-points, bands at 1 k-point): 34 s on 16 vCPUs (AMD EPYC).", "Together these used 21 vCPU-minutes."]}}